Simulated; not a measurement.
{"formula": "Mg3Al8", "space_group": "C2/m", "property": "optical response and colour of a metal", "method": {"name": "r²SCAN", "program": "dft", "known_error": "In our tests on 21 metals, its reflectance near 633 nm missed the measured one by 4 percentage points in the median, but by 19 to 28 in copper, TiN and AuAl₂, and in an earlier test by 38 in VN."}, "notes": ["The spectrum is that of independent particles, without local fields or spin–orbit coupling. The free electrons' damping isn't calculated, but taken as 0.1 eV. The transitions between bands are smeared by 0.1 eV, and their lifetimes, which would smooth peaks and dips, are left out.", "A reflectance is a flat surface's at normal incidence, and the colour is that of its mirror reflection in daylight. They and ε are means over polarisations. The film is free-standing and has that mean ε, and the sunlight is AM1.5G. The sphere is far smaller than the wavelength, and a value for a range is a mean over photon energy. The dip is the lowest clear local minimum from 390 to 750 nm, and its place is only rough.", "The lowest plasmon is taken as the first energy at which ε₁ rises through zero with an ε₂ under 2, or under 5 if that zero is sharp. The strongest peak of energy loss can lie far higher. Over 8 eV ε₁ often grazes zero, so the plasmon can be many eV wide, and another zero could have counted. Its energy hasn't been tested against measurement."], "structure": {"cell": {"a": 9.272, "b": 4.102, "c": 10.466, "beta": 104.72}, "sites": [["Mg", "2a", 0, 0, 0], ["Mg", "4i", 0.0905, 0, 0.6402], ["Al", "4i", 0.1825, 0, 0.2731], ["Al", "4i", 0.2734, 0, 0.9114], ["Al", "4i", 0.3603, 0, 0.5465], ["Al", "4i", 0.4555, 0, 0.1809]], "relaxed_in": "r²SCAN", "starting_structure": "a calculated one from the Alexandria database"}, "values": {"unscreened_plasma_energy_of_free_electrons_eV": 9.11, "least_unscreened_plasma_energy_over_polarisations_eV": 8.83, "polarisation_of_plasmon_and_onset": "none, as they are those of the mean ε", "lowest_plasmon_eV": 14.57, "interband_onset_eV": null, "reflectance_percent": {"450 nm": 88, "550 nm": 87, "633 nm": 85, "650 nm": 84}, "permittivity_at_633_nm": {"ε1": -44, "ε2": 33}, "dip_in_reflectance": {"wavelength_nm": 710, "reflectance_percent": 81}, "interband_ε2": {"0.5 eV": 153, "0.75 eV": 84, "1 eV": 54, "1.25 eV": 39, "1.5 eV": 34, "2 eV": 29, "3 eV": 7.2, "5 eV": 1.3}, "plasmonic_quality_−ε1/ε2_at_633_nm": 1.3, "colour_CIELAB": {"L*": 95, "a*": -1, "b*": -1, "C*": 1}, "sunlight_absorbed_by_an_opaque_piece_percent": 13, "daylight_through_a_10_nm_film_percent": 9, "width_of_hyperbolic_range_eV": 0.0, "absorption_of_a_small_sphere_in_water_um2_per_um3": {"400 to 700 nm": 3.8, "700 to 1350 nm": 1.4}, "mean_interband_ε2_from_800_to_2500_nm": 65}, "ground_state": {"method": "r²SCAN", "program": "dft", "energy_above_hull_meV_per_atom": 35, "magnetic_order": "none"}, "notes_on_the_results": {"notes": ["The free electrons' plasma energy is 9.11 eV (9.4 at 36° from a, 9.1 along b and 8.8 at 22° from c). With the transitions between bands, the lowest plasmon lies at 14.57 eV, where the mean ε₁ rises through zero and ε₂, with the free electrons' part, is 0.05.", "The mean ε₂ of the transitions between bands is already over 1 at 0.3 eV, the lowest energy that is looked at, so no onset is given. A clear window, in which it stays under 1 just above the plasmon, is looked for only where the plasmon lies under 5 eV.", "At 633 nm, depending on the polarisation, the reflectance runs from 83 to 86%, a contrast of 4 points by the unrounded values.", "The absorption of a small sphere of it in water has no strong, clear peak between 0.5 and 5 eV, but rises to 38 μm² per μm³ by 5 eV. The sphere's plasmon needs ε₁ near −3.5 and a small ε₂."]}, "run_times": {"this_property": ["r²SCAN single point with independent-particle optics (11 atoms, 384 k-points, 192-point k-mesh for the optics, 87 bands, k·p interpolation between the k-points): 55 s on 16 vCPUs (AMD EPYC)."]}}